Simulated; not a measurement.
{"formula": "BaSr5Mg4", "space_group": "P4/mmm", "property": "relaxed structure and formation energy", "method": {"name": "r²SCAN", "program": "dft", "known_error": "On alloys and other crystals with few anions or none in our tests, it missed measured formation enthalpies by 0.05 eV per atom and volumes by 1.5% on average. Its competing phases and elements may have used any of our builds. Put on one zero, their energies agreed within 0.13 meV per atom in nine of ten, but about one magnetic run in fifty ended in another state."}, "notes": ["A learned potential took the relaxation's first steps, and DFT finished it. No distortion of lower symmetry was looked for, except any that an order of spins or orbitals brings, so the crystal may be unstable against one.", "The hull is built from a list of measured and predicted phases of these elements, in the same method. Most of those were relaxed by a learned potential and then loosely by DFT, which in a few left the potential's cell as it was.", "The states at the Fermi level are averaged over about 0.1 eV.", "A label such as Sr1 counts that element's sites, in the structure's order.", "The formation energy is relative to bcc Ba, fcc Sr (ferromagnetic in r²SCAN, unlike the real metal; the moments lower that metal by about 8 meV per Sr atom) and hcp Mg.", "Our list of phases has no other structure of this formula, so none was compared."], "caution": "Some of these results are doubtful; see the notes after them.", "structure": {"cell": {"a": 4.218, "c": 23.566}, "sites": [["Ba", "1a", 0, 0, 0], ["Sr", "1d", 0.5, 0.5, 0.5], ["Sr", "2h", 0.5, 0.5, 0.1459], ["Sr", "2h", 0.5, 0.5, 0.323], ["Mg", "2g", 0, 0, 0.2352], ["Mg", "2g", 0, 0, 0.412]], "relaxed_in": "r²SCAN", "before_relaxation": {"source": "a calculated one from the Alexandria database", "space_group": "P4/mmm", "cell": {"a": 4.208, "c": 23.229}, "sites": [["Ba", "1a", 0, 0, 0], ["Sr", "1d", 0.5, 0.5, 0.5], ["Sr", "2h", 0.5, 0.5, 0.1434], ["Sr", "2h", 0.5, 0.5, 0.3222], ["Mg", "2g", 0, 0, 0.233], ["Mg", "2g", 0, 0, 0.4122]]}}, "values": {"formation_energy_eV_per_atom": -0.031, "energy_above_hull_meV_per_atom": 40, "cohesive_energy_eV_per_atom": 1.82, "band_gap_eV": 0.0, "states_at_fermi_level_per_eV_per_atom": 0.82, "unenhanced_sommerfeld_coefficient_mJ_per_K2_per_mol_of_atoms": 1.93, "density_g_per_cm3": 2.66, "volume_Å3_per_atom": 41.93, "magnetic_order": "ferrimagnetic", "kind_of_order_is_decided_in_this_method": false, "net_moment_μB_per_formula_unit": 0.14, "dimensions_of_bonding": 3, "is_polar": false, "nearest_neighbours_Å": {"Sr–Mg": 3.63, "Ba–Ba": 4.22}, "neighbours": {"Ba": "4 Ba at 4.22 Å and 8 Sr at 4.55 Å [cuboctahedron]", "Sr1": "8 Mg at 3.63 Å and 6 Sr (2 at 4.17 and 4 at 4.22 Å)", "Sr2": "4 Mg at 3.65 Å, 5 Sr (1 at 4.17 and 4 at 4.22 Å) and 4 Ba at 4.55 Å", "Sr3": "8 Mg (4 at 3.63 and 4 at 3.65 Å) and 6 Sr (2 at 4.17 and 4 at 4.22 Å)", "Mg1": "8 Sr (4 at 3.63 and 4 at 3.65 Å)", "Mg2": "8 Sr (4 at 3.63 and 4 at 3.65 Å)"}, "lowest_mixture_of_other_formulas": [{"formula": "SrMg2", "space_group": "P6_3/mmc", "share_of_atoms": 0.6, "formation_energy_eV_per_atom": -0.111, "structure_is_from": "the Materials Project"}, {"formula": "BaSr17", "space_group": "C2/m", "share_of_atoms": 0.304, "formation_energy_eV_per_atom": -0.006, "structure_is_by_analogy": true}, {"formula": "Ba13Sr2", "space_group": "P-1", "share_of_atoms": 0.096, "formation_energy_eV_per_atom": -0.022, "structure_is_from": "Alexandria"}], "energy_above_that_mixture_meV_per_atom": 40}, "notes_on_the_results": {"notes": ["The relaxed crystal is itself among the listed phases, one from Alexandria.", "The magnetic order is undecided, since a rougher run with opposed spins, which are slight within the atomic spheres, ended near or below parallel spins and wasn't followed up. DFT often gives a metal weak moments that the real one lacks, so this one's may not be real."]}, "run_times": {"relaxation_and_ground_state": ["The learned potential PET-MAD, first guess at the structure, which DFT may not use (10 atoms): 12 s on 4 vCPUs (AMD EPYC).", "r²SCAN single point, 7 runs (10 atoms): from 9 s (72 k-points, light settings) to 39 s (100 k-points, spin-polarised, light settings) on 4 vCPUs (AMD EPYC), summing to 3.2 min.", "r²SCAN single point, 3 runs (20 atoms, spin-polarised, light settings): from 12 s (49 k-points) to 22 s (72 k-points) on 16 vCPUs (AMD EPYC), summing to 53 s.", "r²SCAN relaxation, 3 runs (10 atoms): from 15 s (288 k-points, 4 steps) to 33 s (98 k-points, spin-polarised, 5 steps) on 16 vCPUs (AMD EPYC), summing to 79 s.", "r²SCAN single point with band energies (10 atoms, 288 k-points, bands at 75 k-points, spin-polarised): 35 s on 16 vCPUs (AMD EPYC).", "Together these used 58 vCPU-minutes."]}}